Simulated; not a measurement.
{"formula": "LiMgBi", "space_group": "F-43m", "property": "orbital make-up of the electronic states", "method": {"name": "r²SCAN+rVV10, with Löwdin's projections of the states", "program": "our DFT code", "known_error": "In our tests on 61 crystals, our DFT code and VASP agreed within 0.05 eV on a centre and 1 point on a share nine times in ten, but another choice of orbitals often changes a share by 10 to 60% of itself, and typically moves a centre by 0.1 eV, or by 0.3 for an early metal's d and 0.7 for a metal's p."}, "notes": ["Our DFT code projects the states on free atoms' orbitals, made orthogonal by Löwdin's method, and our own script averages over energy, so counts and shares are approximate.", "A shell's centre is the mean energy of the middle 80% of its filled states, over all its element's atoms, and its marks are the means around their 10% and 90% points. Its count includes its share of the bonds, so a formally empty shell has one too.", "Energies are from the valence-band top, and states are counted down to −17 eV. A shell may have gaps between its marks, so its centre is a mean and needn't be a level. Weight in a distant band can pull a mark far out, and the centre too.", "The shares of the highest filled and the lowest empty state are means over any states that are degenerate with them. Those within 0.3 eV can differ, since a flatter band nearby can outweigh that state.", "These states are calculated without spin–orbit coupling, which would split Bi 6p, and could mix or swap the make-up of the band edges.", "The remaining notes are on the crystal's structure and ground state.", "The ground state's two gaps alone don't show whether spin–orbit coupling has inverted the bands.", "Without spin–orbit coupling, the gap in r²SCAN+rVV10 of a compound of Pb, Bi or Po can be far wider than the real one, as it is in PbTe and Bi₂Te₃.", "With spin–orbit coupling a gap in r²SCAN+rVV10 is usually too narrow, unless the bands are inverted, so it needn't be nearer the real one than the gap without."], "caution": "Some of these results are doubtful; see the notes after them.", "structure": {"cell": {"a": 6.751}, "sites": [["Li", "4a", 0, 0, 0], ["Mg", "4b", 0.5, 0.5, 0.5], ["Bi", "4c", 0.25, 0.25, 0.25]], "relaxed_in": "r²SCAN+rVV10", "starting_structure": "a calculated one from the Materials Project"}, "values": {"filled_shells": {"Bi 6s": {"electrons_per_atom": 1.8, "centre_eV": -10.51, "lower_mark_eV": -10.8, "upper_mark_eV": -9.0}, "Bi 6p": {"electrons_per_atom": 4.9, "centre_eV": -1.95, "lower_mark_eV": -3.6, "upper_mark_eV": -0.7}}, "shares_within_0.3_eV_of_the_valence_band_top_percent": {"Bi 6p": 96, "the rest": 4}, "shares_within_0.3_eV_of_the_conduction_band_bottom_percent": {"Bi 6s": 4, "Bi 6p": 2, "the rest": 95}, "shares_of_the_highest_filled_state_percent": {"Bi 6p": 98, "the rest": 2}, "shares_of_the_lowest_empty_state_percent": {"Bi 6s": 39, "the rest": 61}}, "ground_state": {"method": "r²SCAN+rVV10", "program": "our DFT code", "energy_above_hull_meV_per_atom": 0, "magnetic_order": "none"}, "notes_on_the_results": {"notes": ["The rest of the states lies in shells that aren't named, such as most elements' outer s, or in no orbital, as between the atoms. At the conduction-band bottom it is so large that the named shells are a poor description. Most metals' empty p shells aren't projected on, so their neighbours' counts and shares take in part of that weight."]}, "run_times": {"this_property": ["Our DFT code, r²SCAN+rVV10 single point with density of states (3 atoms, 7×7×7 k-mesh, 14×14×14 k-mesh for the density of states): 7 s on 4 vCPUs (AMD EPYC)."]}}